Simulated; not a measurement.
{"formula": "BiOI", "space_group": "P4/nmm", "property": "the optical frequencies, with the atoms that move in each", "method": {"name": "lattice dynamics at Γ, starting from the crystal as relaxed in r²SCANh", "program": "our DFT code", "run_in": "r²SCANh", "as_run": ["Our DFT code calculated the vibrations at Γ by perturbation theory in r²SCANh, for the relaxed crystal. The force constants come from a coarser k-mesh than usual, and are corrected by the change that r²SCAN shows between the two."], "in_general": "The harmonic frequencies at the zone centre of the primitive cell are calculated in the ground state's own method and magnetic order, for a metal or an insulator. They leave out the longitudinal shift, anharmonicity and the rest of the zone, so they can't show that a crystal is stable. Against 15 or more crystals' measurements, r²SCAN's and HSE06's highest frequency was typically 2 or 3% off, more if soft. Our DFT code gives the force constants, or VASP the forces on displaced atoms, from which our own scripts take them. The scripts impose the crystal's symmetry and the acoustic sum rule, and find the modes."}, "notes": ["Our DFT code calculated the vibrations at Γ by perturbation theory in r²SCANh, for the relaxed crystal. The force constants come from a coarser k-mesh than usual, and are corrected by the change that r²SCAN shows between the two."], "values": {"lowest_optical_vibration_at_Γ_in_cm⁻¹": 36, "highest_vibration_at_Γ_without_the_longitudinal_shift_in_cm⁻¹": 461}, "structure": {"origin_choice": 2, "cell": {"a": 3.993, "c": 9.604}, "sites": [["Bi", "2c", 0.25, 0.25, 0.1262], ["O", "2a", 0.75, 0.25, 0], ["I", "2c", 0.25, 0.25, 0.68]], "relaxed_in": "r²SCANh", "starting_structure": "a measured one from the Crystallography Open Database"}, "notes_on_the_results": {"notes": ["Optical vibrations at Γ in cm⁻¹, each with the element that has the largest share of its kinetic energy: 36 (×2, 61% I), 47 (×2, 62% I), 63 (×2, 62% Bi), 85 (93% I), 98 (64% I), 157 (93% Bi), 236 (×2, 95% O), 367 (100% O), 400 (×2, 100% O), 461 (94% O). In a polar crystal these are the transverse frequencies.", "Each element's frequency in cm⁻¹, if one of its atoms moved in every primitive cell, all in step, with the other atoms held, as a root mean square over sites and directions: Bi 90, O 356 and I 66. That leaves out the forces between an atom and its own copies, the nearest 4.0 Å away, so an atom that moved alone could be far faster. The root mean square of all the frequencies at Γ, with the three acoustic ones as zero, is 215 cm⁻¹."]}, "run_times": {"this_calculation": ["Our DFT code, r²SCANh DFPT Γ-point phonons with their ground state (6 atoms, 72 k-points): 3.1 min on 16 vCPUs (AMD EPYC).", "Our DFT code, r²SCAN DFPT Γ-point phonons with their ground state, 2 runs (6 atoms): 27 s (72 k-points) and 33 s (100 k-points) on 4 vCPUs (AMD EPYC).", "Together these used 54 vCPU-minutes."]}}